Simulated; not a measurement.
{"formula": "Cs2TlCuF6", "space_group": "I4/mmm", "property": "relaxed structure and formation energy", "method": {"name": "r²SCAN+U (U = 3 eV on Cu)", "program": "our DFT code", "known_error": "On oxides, oxysalts and halides of mono- and divalent Cu in our tests, each left out of the fit of its elements' energies, it missed measured formation enthalpies by 0.02 eV per atom on average. Its competing phases and elements may have used any of our builds. Put on one zero, their energies agreed within 0.13 meV per atom in nine of ten, but about one magnetic run in fifty ended in another state."}, "notes": ["A learned potential took the relaxation's first steps, and DFT finished it. No distortion of lower symmetry was looked for, except any that an order of spins or orbitals brings, so the crystal may be unstable against one.", "The values with spin–orbit coupling rest on a further run, with no atom moved and the spins started along c. All the others leave it out. In our tests on six compounds, our DFT code and VASP differed by 0.01 eV per atom on average in the coupling's effect on the formation energy.", "The hull is built from a list of measured and predicted phases of these elements, in the same method. Most of those were relaxed by a learned potential and then loosely by DFT, which in a few left the potential's cell as it was.", "The energies of the metals with a U, and of O₂, F₂ and Cl₂, each have a shift that is fitted to measured formation enthalpies.", "A label such as F1 counts that element's sites, in the structure's order.", "The formation energy is relative to bcc Cs, hcp Tl, Cu's fitted energy and F₂'s fitted energy.", "Its gap is called direct or indirect in the zone of the magnetic cell, which is twice as large as the crystal's primitive cell and folds its bands.", "In our tests on five chlorides and bromides, the gap in r²SCAN with a U was up to 1.5 eV too narrow. We have tested no fluoride, whose gap may be several eV too narrow.", "r²SCAN+U can choose the wrong magnetic order, or give one to a crystal that really has none.", "Where Cu is beyond divalent, the gap and the moments can be false: r²SCAN with a U gave both to LaCuO₃, whose films are paramagnetic metals (Wang et al., arXiv:2504.07369, 2025).", "With a U, an order of the d orbitals can distort a crystal far more than it really does."], "caution": "Some of these results are doubtful; see the notes after them.", "values": {"formation_energy_eV_per_atom": -2.365, "energy_above_hull_meV_per_atom": 56, "band_gap_eV": 0.11, "gap_is_direct": false, "least_direct_gap_eV": 0.42, "density_g_per_cm3": 6.08, "volume_Å3_per_atom": 17.68, "magnetic_order": "antiferromagnetic", "kind_of_order_is_decided_in_this_method": true, "net_moment_μB_per_formula_unit": 0.0, "formation_energy_with_spin_orbit_eV_per_atom": -2.349, "band_gap_with_spin_orbit_eV": 0.11, "dimensions_of_bonding": 3, "is_polar": false, "nearest_neighbours_Å": {"Cu–F": 1.94, "Tl–F": 2.33, "Cs–F": 3.09}, "neighbours": {"Cs": "12 F (4 at 3.09 and 8 at 3.19 Å) [CsF₁₂ cuboctahedron]", "Tl": "6 F (2 at 2.33 and 4 at 2.44 Å) [TlF₆ octahedron]", "Cu": "6 F (4 at 1.94 and 2 at 2.29 Å) [CuF₆ octahedron, uneven bonds]", "F1": "1 Cu at 2.29 Å, 1 Tl at 2.33 Å (Cu–F–Tl 180°) and 4 Cs at 3.09 Å", "F2": "1 Cu at 1.94 Å, 1 Tl at 2.44 Å (Cu–F–Tl 180°) and 4 Cs at 3.19 Å"}, "shortest_distances_of_other_pairs_Å": {"Cs–Tl": 3.86, "Cs–Cu": 3.86}, "lowest_mixture_of_other_formulas": [{"formula": "Cs2TlF5", "space_group": "C2/m", "share_of_atoms": 0.4, "formation_energy_eV_per_atom": -2.593, "structure_is_by_analogy": true}, {"formula": "Cs7Cu6F19", "space_group": "P2_1/c", "share_of_atoms": 0.32, "formation_energy_eV_per_atom": -2.425, "structure_is_from": "the Materials Project"}, {"formula": "Tl2CuF4", "space_group": "Cmce", "share_of_atoms": 0.175, "formation_energy_eV_per_atom": -1.934, "structure_is_from": "our own calculations"}, {"formula": "Cs2CuF4", "space_group": "Cmce", "share_of_atoms": 0.105, "formation_energy_eV_per_atom": -2.568, "structure_is_by_analogy": true}], "energy_above_that_mixture_meV_per_atom": 56}, "structure": {"cell": {"a": 6.189, "c": 9.234}, "sites": [["Cs", "4d", 0, 0.5, 0.25], ["Tl", "2a", 0, 0, 0], ["Cu", "2b", 0, 0, 0.5], ["F", "4e", 0, 0, 0.2518], ["F", "8h", 0.2783, 0.2783, 0]], "relaxed_in": "r²SCAN+U (U = 3 eV on Cu)", "before_relaxation": {"source": "a calculated one from the Open Quantum Materials Database", "space_group": "Fm-3m", "cell": {"a": 8.721}, "sites": [["Cs", "8c", 0.25, 0.25, 0.25], ["Tl", "4a", 0, 0, 0], ["Cu", "4b", 0.5, 0.5, 0.5], ["F", "24e", 0.266, 0, 0]]}}, "notes_on_the_results": {"notes": ["The crystal's relaxation began in space group Fm-3m with 10 atoms in the primitive cell, and didn't keep that symmetry.", "Through its 6 F, Tl shares corners with 6 Cu. Through its 6 F, Cu shares corners with 6 Tl. That count leaves out Cs.", "No other structure of this formula was found to lie lower.", "Occupations of the d shells' natural orbitals, out of 1 for each spin, with U = 3 eV on Cu: Cu, majority 1.00 × 3, 0.99, 0.98 and minority 1.00 × 3, 0.96, 0.28.", "The electrons with a U may settle in several states, and this is the lowest that a search found in this cell. The orbitals with a U have less symmetry than the starting structure, and the atoms were free to follow.", "Spin–orbit coupling changes the gap by at most a third, and on average narrows the direct gaps by under a third of the least one, so the bands are taken not to be inverted by it."]}, "run_times": {"relaxation_and_ground_state": ["The learned potential PET-MAD, first guess at the structure, which DFT may not use (10 atoms): 8 s on 4 vCPUs (AMD EPYC).", "Our DFT code, r²SCAN+U single point, 3 runs (10 atoms, 4×4×4 k-mesh, spin-polarised): 12 to 21 s each on 4 vCPUs (Intel Xeon), summing to 51 s.", "Our DFT code, r²SCAN+U search for the lowest filling of the orbitals, 3 runs (spin-polarised, light settings): from 14 s to 99 s (both of those: 10 atoms, 16 k-points) on 4 vCPUs (Intel Xeon), summing to 2.2 min.", "Our DFT code, r²SCAN+U single point, 11 runs: from 7 s (10 atoms, 5×5×5 k-mesh, light settings) to 37 s (10 atoms, 4×4×4 k-mesh, spin-polarised) on 4 vCPUs (Intel Xeon), summing to 3.1 min.", "Our DFT code, r²SCAN+U single point, 4 runs (spin-polarised): from 11 s (20 atoms, 64 k-points, light settings) to 18 s (20 atoms, 100 k-points) on 16 vCPUs (Intel Xeon), summing to 58 s.", "Our DFT code, r²SCAN+U relaxation, 3 runs (10 atoms, spin-polarised): from 14 s (6×6×6 k-mesh, 6 steps) to 46 s (6×6×6 k-mesh, 10 steps) on 16 vCPUs (Intel Xeon), summing to 91 s.", "Our DFT code, r²SCAN+U single point with band energies, 3 runs (20 atoms, spin-polarised): from 10 s (100 k-points, bands at 7 k-points) to 25 s (100 k-points, bands at 43 k-points) on 16 vCPUs (Intel Xeon), summing to 46 s.", "Our DFT code, r²SCAN+U+SOC single point with band energies, 2 runs (20 atoms, 36 k-points): 23 s (with a search for the band edges over many further k-points) and 42 s (bands at 11 k-points) on 16 vCPUs (Intel Xeon).", "Together these used 94 vCPU-minutes."]}}